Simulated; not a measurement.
{"formula": "K5AuBr4", "space_group": "C2/m", "property": "band gap", "method": {"name": "HSE06, without phonons or spin–orbit coupling, but for the values that name the coupling", "program": "dft", "known_error": "In our tests on 150 semiconductors to which it gave 1 to 4 eV, HSE06 missed the measured gap by 0.3 eV on average, and was up to about 1 eV too narrow in ionic ones."}, "notes": ["The change that spin–orbit coupling makes to the gap is from HSE06 made self-consistent with it.", "In our tests on 16 gaps under 4 eV, HSE06 with the coupling was 0.2 eV narrower than measured on average, and it can be 1 eV narrower in an ionic crystal.", "Coordinates of k are in the reciprocal axes of the conventional cell."], "structure": {"cell": {"a": 15.393, "b": 4.618, "c": 11.366, "beta": 119.62}, "sites": [["K", "2a", 0, 0, 0], ["K", "4i", 0.2006, 0, 0.8021], ["K", "4i", 0.3981, 0, 0.6014], ["Au", "2c", 0, 0, 0.5], ["Br", "4i", 0.2009, 0, 0.2992], ["Br", "4i", 0.4008, 0, 0.1006]], "relaxed_in": "r²SCAN+rVV10", "starting_structure": "a calculated one from the Alexandria database"}, "values": {"band_gap_eV": 4.0, "gap_type": "direct", "valence_top_at": "zone-boundary point k = (0.5, 0.5, −0.5)", "conduction_bottom_at": "zone-boundary point k = (0.5, 0.5, −0.5)", "least_direct_gap_eV": 4.0, "band_gap_with_spin_orbit_eV": 3.91, "least_direct_gap_with_spin_orbit_eV": 3.91}, "ground_state": {"method": "r²SCAN+rVV10", "program": "dft", "energy_above_hull_meV_per_atom": 30, "band_gap_eV": 3.75, "band_gap_with_spin_orbit_eV": 3.63, "magnetic_order": "none"}, "run_times": {"this_property": ["HSE06 single point with band energies (10 atoms, 24 k-points, bands at 5 k-points): 10 s on 16 vCPUs (AMD EPYC).", "HSE06 single point (10 atoms, 16 k-points): 12 s on 16 vCPUs (Intel Xeon).", "HSE06+SOC single point (10 atoms, 16 k-points): 34 s on 16 vCPUs (Intel Xeon).", "Together these used 15 vCPU-minutes."]}}